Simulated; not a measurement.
{"formula": "C13H11NO", "space_group": "P-1", "property": "refractive index and optical absorption", "method": {"name": "r²SCAN+rVV10 by independent particles, moved to HSE06's gap, without excitons, local fields, phonons or spin–orbit coupling", "program": "dft", "known_error": "In our tests on three crystals of molecules or rare-gas atoms the refractive index was 6 to 9% too high, partly because their relaxed cells are denser than the measured ones."}, "notes": ["Local fields, which are strong in a molecule or a molecular ion, would lower the index most along its bonds, and can halve the birefringence, though they hardly changed a carbonate's.", "The onsets rest on HSE06's gap, which is too narrow in such crystals, and leave out excitons, which lower a real edge and so take back much of that error, or reverse it. In our two tests, that gap lay 0.3 and 0.4 eV above the measured edge of absorption.", "Coordinates of k are in the reciprocal axes of the conventional cell.", "The remaining notes are on the crystal's structure and ground state.", "In a crystal of molecules, the gap in r²SCAN+rVV10 was typically 35 to 45% narrower than by G₀W₀ in our tests."], "structure": {"cell": {"a": 5.334, "b": 7.477, "c": 12.247, "alpha": 72.1, "beta": 80.07, "gamma": 89.83}, "sites": [["C", "2i", 0.0257, 0.2223, 0.3883], ["C", "2i", 0.0769, 0.6814, 0.8049], ["C", "2i", 0.1354, 0.6916, 0.6882], ["C", "2i", 0.1463, 0.2441, 0.1532], ["C", "2i", 0.2085, 0.1801, 0.8145], ["C", "2i", 0.2171, 0.1833, 0.6998], ["C", "2i", 0.2472, 0.1479, 0.3461], ["C", "2i", 0.3099, 0.1586, 0.2293], ["C", "2i", 0.3736, 0.6476, 0.3562], ["C", "2i", 0.379, 0.6539, 0.2415], ["C", "2i", 0.4117, 0.2608, 0.8444], ["C", "2i", 0.4213, 0.2562, 0.9661], ["C", "2i", 0.425, 0.2702, 0.6143], ["H", "2i", 0.0218, 0.7885, 0.5202], ["H", "2i", 0.0331, 0.2707, 0.9973], ["H", "2i", 0.0453, 0.111, 0.8802], ["H", "2i", 0.0615, 0.1162, 0.678], ["H", "2i", 0.206, 0.6197, 0.8638], ["H", "2i", 0.2118, 0.578, 0.4226], ["H", "2i", 0.223, 0.5911, 0.2174], ["H", "2i", 0.308, 0.6309, 0.6581], ["H", "2i", 0.3736, 0.078, 0.4047], ["H", "2i", 0.4299, 0.2736, 0.5248], ["H", "2i", 0.4811, 0.0987, 0.1981], ["O", "2i", 0.374, 0.7409, 0.0006], ["N", "2i", 0.1902, 0.2512, 0.0354]], "relaxed_in": "r²SCAN+rVV10", "starting_structure": "a measured one from the Crystallography Open Database"}, "values": {"refractive_index_at_long_wavelengths": 1.85, "electronic_permittivity": 3.43, "refractive_index_at_589_nm": 1.91, "refractive_index_at_589_nm_by_polarisation": {"nearly perpendicular to the ac plane": 1.64, "at 8° from a": 1.93, "at 19° from c": 2.14}, "birefringence_at_long_wavelengths": 0.428, "birefringence_at_589_nm": 0.501, "abbe_number": 18, "onset_of_direct_absorption_at_1_per_μm_eV": 4.2, "onset_above_band_gap_eV": 0.12, "onset_of_direct_absorption_at_10_per_μm_eV": 4.22, "direct_absorption_at_589_nm_per_μm": 0, "efficiency_of_an_ideal_solar_cell_0.5_μm_thick_by_direct_absorption_percent": 0.0}, "ground_state": {"method": "r²SCAN+rVV10", "program": "dft", "energy_above_hull_meV_per_atom": 158, "magnetic_order": "none"}, "notes_on_the_results": {"notes": ["Every transition is moved up by 0.78 eV, which makes the least direct gap 4.20 eV, as in HSE06. The band gap in HSE06 is 4.08 eV, and without phonons nothing is absorbed between the two.", "The transition across r²SCAN+rVV10's least direct gap, at the zone-boundary point k = (0, 0, 0.5), is forbidden or nearly so: its Kane energy 2|p|²/m is under 0.01 eV. The first transition at that point whose mean Kane energy is 1 eV or more lies 0.20 eV higher. But absorption is strong just above that gap, so the transition across the least direct gap doesn't describe the edge.", "Some polarisation reaches 1 per μm at 4.20 eV, and at 4.37 eV all of them do, a spread of 0.17 eV. The first polarisation lies at 20° from c and the last at 24° from b, 87° apart.", "Up to 11 eV, the mean ε₂, smoothed by 0.1 eV, has 5 peaks, of which the lowest in energy and the most prominent are 4.2 at 4.4 eV, 5.0 at 5.5 eV, 6.3 at 6.2 eV and 1.2 at 7.7 eV.", "The remaining notes are on the crystal's structure and ground state.", "Its volume ends 8% smaller and its cell's b ends 6% shorter than in the measured structure from which it began. The calculation leaves out thermal and zero-point expansion."]}, "run_times": {"this_property": ["HSE06 single point with band energies (52 atoms, 18 k-points, bands at 8 k-points): 24 s on 16 vCPUs (AMD EPYC).", "r²SCAN+rVV10 single point with independent-particle optics (52 atoms, 36 k-points, 191 bands, k·p interpolation between the k-points): 27 s on 16 vCPUs (AMD EPYC).", "r²SCAN+rVV10 single point with independent-particle optics (52 atoms, 36 k-points, 1 k-point for the optics, 71 empty bands): 14 s on 16 vCPUs (AMD EPYC).", "Together these used 17 vCPU-minutes."]}}